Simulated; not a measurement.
{"formula": "AgCoS2", "space_group": "R3m", "property": "electric field gradients and quadrupole couplings", "method": {"name": "r²SCAN", "program": "dft", "known_error": "In our tests on 74 crystals, 83 quadrupole couplings of various elements lay typically 10% from the measured ones, and within 25% four times in five, though small ones can be far off."}, "notes": ["The gradients are for atoms at rest. Vzz is the tensor's principal value of largest size. A coupling is the size of eQVzz/h, for the isotope's tabulated quadrupole moment Q (Stone, IAEA, INDC(NDS)-0833, 2021). A site's number counts its element's sites in the structure's order.", "The remaining notes are on the crystal's structure and ground state.", "r²SCAN puts Cu's and Ag's filled d levels too high, so such a compound's gap is typically 0.6 to 1.1 eV too narrow, and can close."], "structure": {"cell": {"a": 3.365, "c": 20.04}, "sites": [["Ag", "3a", 0, 0, 0], ["Co", "3a", 0, 0, 0.156], ["S", "3a", 0, 0, 0.4295], ["S", "3a", 0, 0, 0.8791]], "relaxed_in": "r²SCAN", "starting_structure": "a calculated one from the Alexandria database"}, "values": {"sites": {"Ag": {"Vzz_1e21_V_per_m2": -11.6, "asymmetry": 0.0}, "Co": {"Vzz_1e21_V_per_m2": 2.82, "asymmetry": 0.0, "Vzz_axis": "along c", "isotope": "59Co", "quadrupole_coupling_size_MHz": 28.6, "highest_NQR_line_MHz": 6.13}, "S1": {"Vzz_1e21_V_per_m2": 1.64, "asymmetry": 0.0, "isotope": "33S", "quadrupole_coupling_size_MHz": 2.75, "highest_NQR_line_MHz": 1.37}, "S2": {"Vzz_1e21_V_per_m2": 1.95, "asymmetry": 0.0, "isotope": "33S", "quadrupole_coupling_size_MHz": 3.28, "highest_NQR_line_MHz": 1.64}}}, "ground_state": {"method": "r²SCAN", "program": "dft", "energy_above_hull_meV_per_atom": 45, "magnetic_order": "none"}, "notes_on_the_results": {"notes": ["By Löwdin's projections, Co's d orbitals hold 7.75 electrons, and dxy + dx²−y² − (dxz + dyz)/2 − dz² is +0.02, with z along the axis of Vzz. These counts move charge from anions to cations, so they compare only between sites with like neighbours, and to about 0.03 electron. A positive imbalance makes Vzz more positive, but uneven p orbitals, which aren't counted, often outweigh it.", "The remaining notes are on the crystal's structure and ground state.", "The crystal lies 45 meV per atom above another structure of this formula, one from OQMD in space group R-3m."]}, "run_times": {"this_property": ["r²SCAN single point with electric field gradients (4 atoms, 722 k-points): 8 s on 4 vCPUs (AMD EPYC).", "r²SCAN single point (4 atoms, 722 k-points): 9 s on 4 vCPUs (AMD EPYC).", "Together these used 68 vCPU-seconds."]}}